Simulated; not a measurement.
{"formula": "BiCuNiSe3", "space_group": "P2_12_12_1", "property": "electric field gradients and quadrupole couplings", "method": {"name": "r²SCAN", "program": "our DFT code", "known_error": "In our tests on 74 crystals, 83 quadrupole couplings of various elements lay typically 10% from the measured ones, and within 25% four times in five, though small ones can be far off."}, "notes": ["The gradients are for atoms at rest. Vzz is the tensor's principal value of largest size. A coupling is the size of eQVzz/h, for the isotope's tabulated quadrupole moment Q (Stone, IAEA, INDC(NDS)-0833, 2021, and for Bi arXiv:2503.19488). A site's number counts its element's sites in the structure's order. The gradients are calculated with harder PAW data than usual, which can change the gradients at elements other than Bi by about a tenth.", "Spin–orbit coupling is left out, which can move the gradients at and beside Bi. In our tests it moved some heavy elements' by next to nothing, and Bi's in Bi₂Se₃ by over half.", "The gradient at Ni is less sure than the known error says. In our repeats of gradients over 0.3 × 10²¹ V/m² that passed our other checks, our DFT code's and VASP's sizes differed by over a quarter at 17 of 48 sites of Ni and 12 of 44 of Ir, against 4% of all others.", "The remaining notes are on the crystal's structure and ground state.", "r²SCAN puts Cu's and Ag's filled d levels too high, so such a compound's gap is typically 0.6 to 1.1 eV too narrow, and can close."], "caution": "Some of these results are doubtful; see the notes after them.", "values": {"sites": {"Bi": {"Vzz_1e21_V_per_m2": -24.3, "asymmetry": 0.99, "isotope": "209Bi", "quadrupole_coupling_size_MHz": 248, "highest_NQR_line_MHz": 37.8}, "Cu": {"Vzz_1e21_V_per_m2": 2.62, "asymmetry": 0.1, "isotope": "63Cu", "quadrupole_coupling_size_MHz": 13.9, "highest_NQR_line_MHz": 6.97}, "Ni": {"Vzz_1e21_V_per_m2": -7.34, "asymmetry": 0.31, "isotope": "61Ni", "quadrupole_coupling_size_MHz": 28.8, "highest_NQR_line_MHz": 14.6}, "Se1": {"Vzz_1e21_V_per_m2": -16.6, "asymmetry": 0.46}, "Se2": {"Vzz_1e21_V_per_m2": -7.18, "asymmetry": 0.04}, "Se3": {"Vzz_1e21_V_per_m2": -14.2, "asymmetry": 0.7}}}, "structure": {"cell": {"a": 5.065, "b": 7.912, "c": 13.041}, "sites": [["Bi", "4a", 0.0928, 0.1238, 0.1385], ["Cu", "4a", 0.0245, 0.1163, 0.4399], ["Ni", "4a", 0.0076, 0.6339, 0.7487], ["Se", "4a", 0.2237, 0.1314, 0.9081], ["Se", "4a", 0.2193, 0.3813, 0.7018], ["Se", "4a", 0.2282, 0.6336, 0.9063]], "relaxed_in": "r²SCAN", "starting_structure": "a calculated one from the Open Quantum Materials Database"}, "ground_state": {"method": "r²SCAN", "program": "our DFT code", "energy_above_hull_meV_per_atom": 27, "magnetic_order": "none"}, "notes_on_the_results": {"notes": ["By Löwdin's projections, Bi's p orbital along the axis of Vzz holds 0.90 electrons, and the two across it 0.81 each on average. These counts move charge from anions to cations, so they compare only between sites with like neighbours, and to about 0.03 electron. In our tests an imbalance of under 0.2 electron followed the gradient poorly.", "Where the asymmetry is near 1, Vzz's sign and axis say little.", "The remaining notes are on the crystal's structure and ground state.", "The ground state's band edges weren't searched for again with spin–orbit coupling, so its gap with that may be too wide."]}, "run_times": {"this_property": ["Our DFT code, r²SCAN single point with electric field gradients (24 atoms, 80 k-points, 800 eV cutoff): 98 s on 16 vCPUs (AMD EPYC).", "Our DFT code, r²SCAN single point (24 atoms, 80 k-points): 39 s on 16 vCPUs (AMD EPYC).", "Together these used 37 vCPU-minutes."]}}